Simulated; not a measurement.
{"formula": "Sc3RhAl3Sn2", "space_group": "P-62m", "property": "Bader charges", "method": {"name": "r²SCAN, with Bader's analysis of the density", "program": "our DFT code", "known_error": "In our tests on over 100 crystals, our DFT code's and VASP's mean charges of an element differed by 0.01 e in the median, and by about 0.3 e at most, in perchlorates, where our DFT code's match a calculation with all the electrons."}, "notes": ["A Bader charge is not an oxidation state: in a salt it's usually smaller, and in an alloy it also counts how the atoms share the space.", "Our own script averages the atoms' charges, and gives any maximum of the density on a bond between two like atoms of a non-metal or metalloid to those atoms.", "Electrons between the atoms, as in an electride, count as an atom's unless the density has a maximum there.", "The values leave out spin–orbit coupling."], "values": {"mean_charges_e": {"Sc": 1.5, "Rh": -3.74, "Al": 1.23, "Sn": -2.22}, "mean_basin_volumes_Å3": {"Sc": 12.2, "Rh": 33.9, "Al": 11.2, "Sn": 35.4}}, "structure": {"cell": {"a": 6.972, "c": 4.158}, "sites": [["Sc", "3f", 0.3942, 0, 0], ["Rh", "1a", 0, 0, 0], ["Al", "3g", 0.775, 0, 0.5], ["Sn", "2d", "1/3", "2/3", 0.5]], "relaxed_in": "r²SCAN", "starting_structure": "a calculated one from the Open Quantum Materials Database"}, "ground_state": {"method": "r²SCAN", "program": "our DFT code", "energy_above_hull_meV_per_atom": 35, "magnetic_order": "none"}, "run_times": {"this_property": ["Our DFT code, r²SCAN single point with Bader charges (9 atoms, 588 k-points): 62 s on 4 vCPUs (Intel Xeon)."]}}